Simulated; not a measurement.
{"formula": "Ba3GeO", "space_group": "Pnma", "property": "electric field gradients and quadrupole couplings", "method": {"name": "r²SCAN+rVV10", "program": "dft", "known_error": "In our tests on 74 crystals, 83 quadrupole couplings of various elements lay typically 10% from the measured ones, and within 25% four times in five, though small ones can be far off."}, "notes": ["The gradients are for atoms at rest. Vzz is the tensor's principal value of largest size. A coupling is the size of eQVzz/h, for the isotope's tabulated quadrupole moment Q (Stone, IAEA, INDC(NDS)-0833, 2021). A site's number counts its element's sites in the structure's order."], "caution": "Some of these results are doubtful; see the notes after them.", "values": {"sites": {"Ba1": {"Vzz_1e21_V_per_m2": -11.7, "asymmetry": 0.38, "isotope": "137Ba", "quadrupole_coupling_size_MHz": 66.6, "highest_NQR_line_MHz": 34.1}, "Ba2": {"Vzz_1e21_V_per_m2": -12.3, "asymmetry": 0.44, "isotope": "137Ba", "quadrupole_coupling_size_MHz": 70.2, "highest_NQR_line_MHz": 36.2}, "Ge": {"Vzz_1e21_V_per_m2": 2.46, "asymmetry": 0.97, "isotope": "73Ge", "quadrupole_coupling_size_MHz": 11.7, "highest_NQR_line_MHz": 1.79}, "O": {"Vzz_1e21_V_per_m2": -0.22, "asymmetry": 0.95, "Vzz_axis": "at 41° to its shortest bond (to Ba)", "isotope": "17O", "quadrupole_coupling_size_MHz": 0.136, "highest_NQR_line_MHz": 0.036}}}, "structure": {"cell": {"a": 7.582, "b": 10.701, "c": 7.513}, "sites": [["Ba", "4c", 0.0147, 0.25, 0.0733], ["Ba", "8d", 0.2171, 0.0381, 0.7162], ["Ge", "4c", 0.4706, 0.25, 0.9903], ["O", "4a", 0, 0, 0]], "relaxed_in": "r²SCAN+rVV10", "starting_structure": "a calculated one from the Materials Project"}, "ground_state": {"method": "r²SCAN+rVV10", "program": "dft", "energy_above_hull_meV_per_atom": 0, "magnetic_order": "none"}, "notes_on_the_results": {"notes": ["By Löwdin's projections, O's p orbital along the axis of Vzz holds 1.66 electrons, and the two across it 1.66 each on average. These counts move charge from anions to cations, so they compare only between sites with like neighbours, and to about 0.03 electron. So small an imbalance says little about the gradient.", "Where the asymmetry is near 1, Vzz's sign and axis say little.", "The remaining notes are on the crystal's structure and ground state.", "In r²SCAN+rVV10, a gap as narrow as this crystal's is often half the real one, or less."]}, "run_times": {"this_property": ["r²SCAN+rVV10 single point with electric field gradients (20 atoms, 72 k-points): 12 s on 16 vCPUs (AMD EPYC).", "r²SCAN+rVV10 single point (20 atoms, 72 k-points): 24 s on 16 vCPUs (AMD EPYC).", "Together these used 9.6 vCPU-minutes."]}}